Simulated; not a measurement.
{"formula": "PbO2", "space_group": "I4_1/amd", "property": "phonon spectrum", "method": {"name": "harmonic phonons by finite displacements in r²SCAN", "program": "The DFT code for the forces and phonopy 4.13 for the interpolation, with our own scripts for the force constants and sums", "known_error": "In our tests of r²SCAN on insulators without moments, the highest optical frequency at Γ, without any longitudinal shift, was typically 1.3% from the measured one (91 crystals) and the entropy at 298 K 1.2% (62), with nine in ten within about 6 and 4%, but one soft polar mode was 30% too low."}, "notes": ["The force constants are from frozen waves at 4 distinct wavevectors, on a superlattice that is at least 8 Å across. The softest waves were calculated again with more k-points.", "The sums over the modes are given whether or not the crystal survives to each temperature, and leave out anharmonicity and thermal expansion.", "An instability between the calculated wavevectors could be missed, as could a weak one to a uniform strain.", "The Debye temperature is that of a Debye spectrum with the same mean frequency, and can lie far from the usual one, which rests on the sound waves.", "Wavevectors q are in the reciprocal axes of the conventional cell.", "The vibrations are calculated without spin–orbit coupling, which can shift them with such heavy atoms."], "caution": "Some of these results are doubtful; see the notes after them.", "structure": {"origin_choice": 2, "cell": {"a": 4.229, "c": 10.743}, "sites": [["Pb", "4a", 0, 0.75, 0.125], ["O", "8e", 0, 0.25, 0.0771]], "relaxed_in": "r²SCAN", "starting_structure": "a calculated one from the Open Quantum Materials Database"}, "values": {"has_imaginary_modes": false, "highest_frequency_cm-1": 646, "optical_frequencies_at_gamma_cm-1": [91, 91, 118, 118, 180, 180, 193, 382, 434, 466, 466, 466, 503, 624, 624], "frequencies_at_zone_boundary_cm-1": {"q = (0, 0, 1)": [26, 26, 97, 97, 115, 115, 125, 125, 184, 184, 466, 466, 466, 466, 502, 502, 624, 624], "q = (1/2, 0, 1/2)": [47, 72, 98, 124, 143, 155, 162, 164, 186, 206, 371, 383, 435, 466, 472, 600, 621, 624], "q = (1/2, 1/2, 0)": [53, 53, 104, 104, 154, 154, 179, 179, 235, 235, 379, 379, 390, 390, 546, 546, 624, 624]}, "dispersion_cm-1": {"(ζ, 0, 0)": {"ζ = 0": [0, 0, 0, 91, 91, 118, 118, 180, 180, 193, 382, 434, 465, 465, 466, 503, 624, 624], "ζ = 1/4*": [30, 38, 85, 96, 122, 134, 150, 177, 186, 203, 389, 404, 418, 465, 475, 552, 624, 624], "ζ = 1/2*": [47, 82, 98, 115, 135, 162, 163, 169, 177, 208, 362, 410, 418, 465, 471, 602, 621, 624], "ζ = 3/4*": [43, 65, 97, 99, 125, 132, 142, 155, 180, 202, 401, 455, 458, 466, 473, 549, 624, 636], "ζ = 1": [26, 26, 97, 97, 115, 115, 125, 125, 184, 184, 466, 466, 466, 466, 502, 502, 624, 624]}, "(ζ, ζ, 0)": {"ζ = 0": [0, 0, 0, 91, 91, 118, 118, 180, 180, 193, 382, 434, 465, 465, 466, 503, 624, 624], "ζ = 1/8": [24, 39, 56, 103, 105, 116, 140, 173, 196, 220, 388, 427, 432, 450, 519, 585, 618, 627], "ζ = 1/4*": [36, 70, 86, 101, 138, 155, 156, 183, 190, 220, 394, 396, 402, 413, 538, 554, 582, 646], "ζ = 3/8*": [52, 76, 80, 127, 134, 156, 177, 179, 219, 234, 373, 392, 393, 398, 547, 552, 596, 642], "ζ = 1/2": [53, 53, 104, 104, 154, 154, 179, 179, 235, 235, 379, 379, 390, 390, 546, 546, 624, 624]}, "(0, 0, ζ)": {"ζ = 0": [0, 0, 0, 91, 91, 118, 118, 180, 180, 193, 382, 434, 465, 465, 466, 503, 624, 624], "ζ = 1/4*": [10, 10, 28, 92, 92, 117, 117, 181, 181, 190, 396, 438, 466, 466, 468, 505, 624, 624], "ζ = 1/2*": [19, 19, 58, 94, 94, 116, 116, 177, 182, 182, 430, 451, 466, 466, 472, 510, 624, 624], "ζ = 3/4*": [24, 24, 91, 96, 96, 115, 115, 155, 184, 184, 455, 466, 466, 472, 477, 512, 624, 624], "ζ = 1": [26, 26, 97, 97, 115, 115, 125, 125, 184, 184, 466, 466, 466, 466, 502, 502, 624, 624]}}, "density_of_states": {"bin_width_cm-1": 40, "percent_of_modes": [2, 10, 13, 12, 13, 6, 0, 0, 0, 8, 9, 6, 3, 5, 2, 10, 1]}, "mean_frequency_cm-1": 294, "mean_frequency_by_element_cm-1": {"Pb": 131, "O": 375}, "debye_temperature_of_the_mean_frequency_K": 564, "widest_gap_cm-1": 125, "branch_groups": [{"branches": 10, "range_cm-1": [0, 237], "kinetic_energy_percent": {"Pb": 57, "O": 43}}, {"branches": 8, "range_cm-1": [362, 646], "kinetic_energy_percent": {"O": 97}}], "zero_point_energy_meV_per_atom": 54.6, "vibrational_free_energy_meV_per_atom": {"50 K": 54, "100 K": 51, "200 K": 37, "298 K": 14, "600 K": -93, "1000 K": -292}, "vibrational_entropy_J_per_K_mol_atoms": {"50 K": 3.1, "100 K": 8.7, "200 K": 18.3, "298 K": 25.8, "600 K": 41.4, "1000 K": 53.6}, "isochoric_heat_capacity_J_per_K_mol_atoms": {"50 K": 5.4, "100 K": 10.8, "200 K": 17.1, "298 K": 20.4, "600 K": 23.6, "1000 K": 24.4}, "isochoric_specific_heat_at_298_K_J_per_g_K": 0.255, "mean_on_site_force_constant_N_per_m": {"Pb": 298, "O": 164}, "rms_displacement_along_one_axis_at_298_K_Å": null, "rms_displacement_along_one_axis_at_0_K_Å": null, "rms_displacement_by_axis_at_298_K_Å": null}, "measured": ["Measured on PbO2 (P42/mnm): heat capacity 64.64 J/(mol K) (298 K).", "Measured on PbO2 (P42/mnm): heat capacity 21.55 J/(K·mol of atoms) (298 K).", "Measured on PbO2 (P42/mnm): highest zone-centre phonon 653 cm⁻¹ (Raman).", "Measured on PbO2 (tetragonal, P42/mnm): standard entropy 68.6 J/(mol K) (298 K).", "Measured on PbO2 (P42/mnm): standard entropy 68.6 J/(mol K) (298.15 K)."], "ground_state": {"method": "r²SCAN", "program": "dft", "energy_above_hull_meV_per_atom": 76, "magnetic_order": "none"}, "notes_on_the_results": {"notes": ["With so small a gap the electrons are smeared by 0.15 eV, as a metal's are, which can put some of them across it.", "The band gap in r²SCAN is too small for Born charges, so the LO–TO splitting is left out near Γ, and the top of each band of modes may be too low. So may the highest frequency, and any gap between the bands may be too wide or not be real.", "No mode is imaginary at the wavevectors that were calculated. Between them the interpolation dips to 13i cm⁻¹ in a few modes, which is probably its own error. Calculated directly at q = (1/8, 1/8, 0), where it gave 12i, the lowest mode is 24 cm⁻¹.", "The zone's boundary is listed only where a wave doubles the cell. The softest mode there has 89% of its kinetic energy on Pb and 11% on O, and moves the atoms mostly perpendicular to c. Pb moves furthest.", "The displacements are unsettled and may be far off, and the sums at 50 to 200 K are less sure than the rest, since they rest on the longest waves, which the interpolation makes too soft.", "The dispersion's lines are in the reciprocal axes of the conventional cell, and run from Γ up to the wave that doubles the primitive cell. A point with * is interpolated, which is least sure for the lowest branches, and can make a real mode imaginary. On a superlattice under 10 Å across, a low mode with * can be off by half or more, as one was in our test of HfVGe. Here the interpolation may well make the lowest modes too soft. Without the LO–TO splitting, its longitudinal modes may be too low at ζ = 0, and any interpolated point is less sure.", "The remaining notes are on the crystal's structure and ground state.", "The crystal lies 76 meV per atom above another structure of this formula, a measured one (COD 9014175) in space group P4_2/mnm.", "In r²SCAN, a gap as narrow as this crystal's is often half the real one, or less."]}, "run_times": {"this_property": ["r²SCAN single point, 2 runs (6 atoms): 18 s (1,152 k-points) and 23 s (2,304 k-points) on 4 vCPUs (Intel Xeon).", "r²SCAN single point, 24 runs: from 12 s (6 atoms, 1,152 k-points) to 3.4 min (48 atoms, 160 k-points) on 16 vCPUs, summing to 22 min.", "phonopy, phonon spectrum and thermal properties from given force constants (6 atoms): 1 s on 4 vCPUs (AMD EPYC).", "phonopy, phonon density of states from given force constants (6 atoms): 1 s on 4 vCPUs (AMD EPYC).", "phonopy, phonon dispersion from given force constants (6 atoms): 1 s on 4 vCPUs (AMD EPYC).", "Together these used 6.0 vCPU-hours."]}}